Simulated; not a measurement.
{"property": "core-level binding energies and their shifts (XPS)", "surface": "hydroxylated monoclinic HfO₂(-111), with 2.3 terminal OH and 2.3 bridging OH per nm²", "species": "What this step leaves on the surface.", "step": "Co-reactant's ligand exchange, on hydroxylated monoclinic HfO₂(-111), with 2.3 terminal OH and 2.3 bridging OH per nm²: first MoF₆ binds at O–H and loses F as HF; and in this step H₂O replaces the grafted group's F with OH, releasing HF", "equation": "O–MoF₅* + H₂O → O–MoF₄(OH)* + HF", "notation": "A star marks what is bound to the surface. The atoms before a grafted atom count the surface's hydrogens that its ligands have taken, and it may be bonded to more.", "molecules": ["MoF₆, molybdenum hexafluoride", "H₂O, water", "HF, hydrogen fluoride"], "structure_from": "r²SCAN+rVV10 in our DFT code relaxed it, after a search with a learned potential. In that functional the step's energy is +0.07 eV, where a negative one is downhill. That doesn't show that the step occurs, and the product may have lower forms.", "series": ["Core levels after a step on several surfaces: first MoF₆ binds at X–H and loses F as HF; and in this step H₂O replaces the grafted group's F with OH, releasing HF, changing the surface", "Core levels after a step on hydroxylated monoclinic HfO₂(-111), with 2.3 terminal OH and 2.3 bridging OH per nm²: first MF₆ binds at O–H and loses F as HF; and in this step H₂O replaces the grafted group's F with OH, releasing HF, changing the central atom M"], "slab": "The slab was cut from the bulk crystal, with 3 trilayers, of which the lowest is held. Water was split on it, at places that were sought with the learned potential PET-MAD and ranked in r²SCAN+rVV10. Its back has the same ending, which is held too. Here its cell has 79 O, 36 Hf, 12 H, Mo and 4 F in all, on 1.31 nm², which makes 0.76 of the added species per nm². A terminal OH can lean over to bridge two Hf at almost no change of energy, so an adsorbate can move it. On the like face of ZrO₂ every OH is bridging.", "definition": "A binding energy is the energy that takes one electron out of that atom's core shell, with the other electrons relaxed and the nuclei held, as in the main line of an X-ray photoelectron spectrum (XPS). It counts from the clean face's vacuum level, with the substrate's own lines held where they are on the clean face, as spectra are aligned in practice. A measured spectrum counts from the sample's Fermi level, and so lies several eV lower, so it's the distances between the lines here, the substrate's included, that compare with one. A shift is this line less the other, so that a positive one is a higher binding energy. Its initial-state part is the change in the depth of the shell's Kohn–Sham level without a hole, and its final-state part is the rest, which is negative where the hole is better screened. Satellites, multiplets and vibrations are left out.", "method": "Plane-wave PAW DFT in VASP 6.6.1, in r²SCAN, HSE06 and PBEsol, all on that one structure, with a cutoff of 450 eV, real-space projectors, Gaussian smearing of 0.05 eV, the Γ point, and the Coulomb kernel cut off across the vacuum. The PAW files are O, Hf_sv_GW, H, Mo_sv and F. Each energy is the difference of two self-consistent total energies, with and without the hole (ΔSCF). The hole is spherical and has no spin, and the rest of the core is frozen. The runs have no spin. The electron leaves the slab. Our own classical correction turns the thin slab, with a hole in every cell, into a thick solid with one hole. It treats the hole as a charge in a layered dielectric (after Komsa and Pasquarello, Phys. Rev. Lett. 110, 095505, 2013), whose permittivity is the slab's own answer to a field in r²SCAN. With a hole the bands' fillings are held, with few or no empty bands, so VASP's warnings of too few bands and of their order are expected. The energy is minimised until a step gains under 3 meV, or for at most 16 steps (twice, if those still gain over 30), in PBEsol from the ground state's orbitals, and then in each other functional from the last one's. That aims at the state which grows out of the ground state, though where the hole pulls an empty level down, electrons can drift into it. Charges are Bader's, from critic2, and count the hole's own. They're only a rough guide to a shift, since a hole makes its atom's basin swell, and the border between two atoms of one element moves easily. So a species' gain of Bader electrons overstates what the hole draws from the slab, most of all where its atom is bonded to the surface. A bond here is a distance within about 0.4 Å of the sum of two covalent radii.", "scale": "", "known_errors": "Our lab check was on OH, water and small molecules on oxides, half of them on TiO₂. r²SCAN missed 14 measured shifts between two lines of one element in one sample by 0.30 eV on average, or 11% of their mean size (HSE06 by 0.31 eV and PBEsol by 0.29 eV), and by 1.1 at most, and had the right sign in 14 of the 14 of 0.2 eV or more. It missed 4 distances between lines of unlike elements by 0.34 eV on average, or 0.16% (HSE06 by 0.26 eV and PBEsol by 0.53 eV), and by 0.5 at most. That met our own marks. It had no case like this one, with such a species on this sort of substrate, so these values' errors may be larger. A transition metal's own line in a compound is less sure: r²SCAN missed 6 measured shifts of Ti, Cr, Fe and Co between gases by 0.45 eV on average, or 18% (HSE06 by 0.30 eV). The scale of Mo and Hf is set in a metallic crystal, and carries over to other materials less well. On such scales r²SCAN's binding energies of gases were off from measurements by -0.1 to +0.1 eV for Sn, -1.2 to -0.3 eV for Ti, -1.1 to -0.3 eV for Cr, +0.3 to +0.4 eV for Fe and +0.2 to +0.9 eV for Co (at most 0.3%), and no other element was tested. A distance between such a line and another element's has that error too, and shifts between like compounds should be surer. On the molecules by which we chose the PAW files, r²SCAN's shifts differed on average from those of all-electron PySCF, whose whole core relaxes, by 0.17 eV for Mo (3%; 4 molecules; 0.04 eV in the final-state part alone), 0.03 eV for F (3%; 8 molecules; 0.01 eV in the final-state part alone), 0.03 eV for O (2%; 8 molecules; 0.05 eV in the final-state part alone) and 0.04 eV for Hf (2%; 3 molecules; 0.25 eV in the final-state part alone). In tests on a few insulators and semiconductors, a line moved by 0.03 eV on average and 0.16 at most with the holes twice as far apart, at the same coverage (21 holes, in PBEsol); by 0.03 eV on average and 0.10 at most with a thicker slab (9 holes, in PBEsol); by 0.01 eV on average and 0.08 at most with a finer k-mesh (15 holes, in PBEsol); by 0.03 eV on average and 0.13 at most with a cutoff of 600 eV and exact projectors (9 holes, in r²SCAN). Between our thin slabs of one compound, the distance of the substrate's own lines from each other varies by up to about 0.4 eV (0.7 in SrTiO₃). No shift of a surface species from a free molecule was checked against measurements, and such a one also has the error of the face's vacuum level. The lines are for this coverage, and include the field of the species in the other cells. In three PBEsol tests outside metals, a quarter of the coverage moved a line by 0.14 to 0.37 eV, or 14 to 27% of the species' change to the vacuum level. A line also depends on its structure: bonds 0.02 Å shorter moved one molecule's Hf 4f by 0.22 eV.", "doubts_on_the_structure": ["Each line's atom is described by its bonds in the structure that was used."], "not_calculated": "The lines of 2 further sorts of atom in or beside the species.", "substrate": {"about": "Its own lines are of a hole on one atom near the clean slab's middle, which is only 5 Å under its outermost atoms, moved by their initial-state shifts to the mean of that element's atoms there.", "binding_energy_eV": {"Hf 4f7/2": {"r²SCAN": 21.33, "HSE06": 21.31, "PBEsol": 20.97}, "O 1s": {"r²SCAN": 535.2, "HSE06": 535.2, "PBEsol": 535.35}}, "standard_deviation_of_those_atoms'_levels_in_r²SCAN_eV": {"Hf": 0.05, "O": 0.21}, "electronic_permittivity_in_the_slab's_middle_in_r²SCAN": 4.5, "change_of_the_vacuum_level_from_the_clean_face's_in_r²SCAN_eV": -0.01}, "lines": [{"line": "Mo 3d5/2", "atom": "Mo1", "which_is": "Mo in F4HMoO, bonded to 4 F and O, and to 2 O of the surface", "atoms_like_it_with_itself": 1, "bond_lengths_ang": {"F": [1.85, 1.88, 2.03, 2.17], "O": [2.01], "surface O": [1.72, 2.03]}, "height_over_the_clean_face's_outermost_heavy_atom_ang": 0.8, "doubt": "Its energy was slow to settle, probably as electrons drifted into a level that the hole pulls down. So every functional's value may include some or all of that transfer, and a measured line may be split, or lie higher. The functionals differ by over 1 eV, which is far more than usual.", "binding_energy_eV": {"r²SCAN": 239.27, "HSE06": 240.32, "PBEsol": 238.69}, "shifts": [{"from": "free MoF6's Mo bonded to 6 F", "eV": {"r²SCAN": -4.4, "HSE06": -4.51, "PBEsol": -4.22}, "initial-state_part_in_r²SCAN_eV": -2.06, "final-state_part_in_r²SCAN_eV": -2.34}], "in_r²SCAN": {"bader_charge_without_and_with_the_hole_e": [2.94, 2.61], "species'_gain_of_bader_electrons_with_the_hole": 0.79, "correction_for_the_hole's_images_already_included_eV": 2.46}}, {"line": "F 1s", "atom": "F2", "which_is": "F in F4HMoO, bonded to Mo, and to Hf of the surface", "atoms_like_it_with_itself": 2, "bond_lengths_ang": {"Mo": [2.17], "surface Hf": [2.14]}, "height_over_the_clean_face's_outermost_heavy_atom_ang": -0.2, "binding_energy_eV": {"r²SCAN": 690.15, "HSE06": 690.14, "PBEsol": 690.1}, "shifts": [{"from": "free MoF6's F bonded to Mo", "eV": {"r²SCAN": -2.99, "HSE06": -3.07, "PBEsol": -2.99}, "initial-state_part_in_r²SCAN_eV": -1.82, "final-state_part_in_r²SCAN_eV": -1.17}], "in_r²SCAN": {"bader_charge_without_and_with_the_hole_e": [-0.73, -0.03], "species'_gain_of_bader_electrons_with_the_hole": 0.22, "range_of_the_like_atoms'_initial-state_shifts_from_this_one_eV": [0.0, 0.13], "correction_for_the_hole's_images_already_included_eV": 2.46}}, {"line": "O 1s", "atom": "O3", "which_is": "O in F4HMoO, bonded to H and Mo, and to Hf of the surface", "atoms_like_it_with_itself": 1, "bond_lengths_ang": {"H": [0.96], "Mo": [2.01], "surface Hf": [2.26]}, "height_over_the_clean_face's_outermost_heavy_atom_ang": 0.4, "binding_energy_eV": {"r²SCAN": 537.67, "HSE06": 537.74, "PBEsol": 537.64}, "shifts": [{"from": "the substrate's own line", "eV": {"r²SCAN": 2.47, "HSE06": 2.55, "PBEsol": 2.29}, "initial-state_part_in_r²SCAN_eV": 1.64, "final-state_part_in_r²SCAN_eV": 0.83}, {"from": "free H2O's O bonded to 2 H", "eV": {"r²SCAN": -2.23, "HSE06": -2.16, "PBEsol": -2.26}, "initial-state_part_in_r²SCAN_eV": 1.27, "final-state_part_in_r²SCAN_eV": -3.5}], "in_r²SCAN": {"bader_charge_without_and_with_the_hole_e": [-1.19, null], "species'_gain_of_bader_electrons_with_the_hole": 0.31, "correction_for_the_hole's_images_already_included_eV": 2.56}}, {"line": "F 1s", "atom": "F4", "which_is": "F in F4HMoO, bonded to Mo", "atoms_like_it_with_itself": 2, "bond_lengths_ang": {"Mo": [1.88]}, "height_over_the_clean_face's_outermost_heavy_atom_ang": 2.4, "binding_energy_eV": {"r²SCAN": 690.41, "HSE06": 690.48, "PBEsol": 690.39}, "shifts": [{"from": "free MoF6's F bonded to Mo", "eV": {"r²SCAN": -2.73, "HSE06": -2.73, "PBEsol": -2.7}, "initial-state_part_in_r²SCAN_eV": -1.5, "final-state_part_in_r²SCAN_eV": -1.23}], "in_r²SCAN": {"bader_charge_without_and_with_the_hole_e": [-0.6, 0.04], "species'_gain_of_bader_electrons_with_the_hole": 0.36, "correction_for_the_hole's_images_already_included_eV": 2.76}}, {"line": "Hf 4f7/2", "atom": "Hf5", "which_is": "surface Hf bonded to 6 O, and to 2 F of the species", "atoms_like_it_with_itself": 1, "bond_lengths_ang": {"O": [2.01, 2.11, 2.12, 2.2, 2.21, 2.28], "species F": [2.14, 2.4]}, "height_over_the_clean_face's_outermost_heavy_atom_ang": -2.0, "binding_energy_eV": {"r²SCAN": 21.7, "HSE06": 21.71, "PBEsol": 21.31}, "shifts": [{"from": "the substrate's own line", "eV": {"r²SCAN": 0.38, "HSE06": 0.41, "PBEsol": 0.34}, "initial-state_part_in_r²SCAN_eV": 0.26, "final-state_part_in_r²SCAN_eV": 0.12}], "in_r²SCAN": {"bader_charge_without_and_with_the_hole_e": [2.68, 2.84], "correction_for_the_hole's_images_already_included_eV": 2.29}}, {"line": "O 1s", "atom": "O6", "which_is": "surface O bonded to 3 Hf, and to Mo of the species", "atoms_like_it_with_itself": 1, "bond_lengths_ang": {"Hf": [2.24, 2.28, 2.28], "species Mo": [2.03]}, "height_over_the_clean_face's_outermost_heavy_atom_ang": -1.2, "binding_energy_eV": {"r²SCAN": 536.0, "HSE06": 536.09, "PBEsol": 536.1}, "shifts": [{"from": "the substrate's own line", "eV": {"r²SCAN": 0.79, "HSE06": 0.89, "PBEsol": 0.75}, "initial-state_part_in_r²SCAN_eV": 0.8, "final-state_part_in_r²SCAN_eV": -0.01}], "in_r²SCAN": {"bader_charge_without_and_with_the_hole_e": [-1.22, -0.79], "correction_for_the_hole's_images_already_included_eV": 2.42}}, {"line": "Hf 4f7/2", "atom": "Hf7", "which_is": "surface Hf bonded to 6 O, and to O of the species", "atoms_like_it_with_itself": 1, "bond_lengths_ang": {"O": [2.04, 2.06, 2.07, 2.13, 2.27, 2.28], "species O": [2.26]}, "height_over_the_clean_face's_outermost_heavy_atom_ang": -1.8, "binding_energy_eV": {"r²SCAN": 21.49, "HSE06": 21.49, "PBEsol": 21.12}, "shifts": [{"from": "the substrate's own line", "eV": {"r²SCAN": 0.16, "HSE06": 0.18, "PBEsol": 0.15}, "initial-state_part_in_r²SCAN_eV": 0.06, "final-state_part_in_r²SCAN_eV": 0.1}], "in_r²SCAN": {"bader_charge_without_and_with_the_hole_e": [2.66, 2.82], "correction_for_the_hole's_images_already_included_eV": 2.29}}, {"line": "O 1s", "atom": "O8", "which_is": "surface O bonded to Hf, and to Mo of the species", "atoms_like_it_with_itself": 1, "bond_lengths_ang": {"Hf": [2.29], "species Mo": [1.72]}, "height_over_the_clean_face's_outermost_heavy_atom_ang": 0.7, "doubt": "Its energy was slow to settle, probably as electrons drifted into a level that the hole pulls down. So every functional's value may include some or all of that transfer, and a measured line may be split, or lie higher. ", "binding_energy_eV": {"r²SCAN": 537.03, "HSE06": 537.21, "PBEsol": 537.03}, "shifts": [{"from": "the substrate's own line", "eV": {"r²SCAN": 1.82, "HSE06": 2.01, "PBEsol": 1.68}, "initial-state_part_in_r²SCAN_eV": 2.05, "final-state_part_in_r²SCAN_eV": -0.23}], "in_r²SCAN": {"bader_charge_without_and_with_the_hole_e": [-0.86, -0.58], "correction_for_the_hole's_images_already_included_eV": 2.54}}], "agreement_of_the_functionals": {"shifts_whose_sign_they_agree_on": 9, "shifts_whose_sign_they_disagree_on": 0, "their_mean_span": "0.15 eV, or 7% of the shifts' mean size"}, "clean_face's_top_atoms'_binding_energies_in_r²SCAN_eV": ["O bonded to H and Hf, 0.0 Å deep: 535.96", "Hf bonded to 7 O, 1.9 Å deep: 21.28", "Hf bonded to 7 O, 2.2 Å deep: 21.59", "O bonded to H and 2 Hf, 0.6 Å deep: 536.22", "O bonded to 3 Hf, 1.3 Å deep: 534.75", "O bonded to 3 Hf, 1.2 Å deep: 535.15", "Hf bonded to 6 O, 1.9 Å deep: 21.52", "O bonded to 4 Hf, 2.8 Å deep: 535.51", "O bonded to 3 Hf, 2.0 Å deep: 534.75", "O bonded to 3 Hf, 1.7 Å deep: 535.11", "O bonded to 3 Hf, 3.2 Å deep: 535.19"], "structure": {"about": "In Å, with z along the outward normal. The atoms with lines are numbered, and the rest of the species and the slab's nearest atoms follow.", "cell_ang": [[11.87, 0.0, 0.0], [-4.945, 11.033, 0.0], [0.0, 0.0, 24.0]], "atoms": ["Mo1 0.00 0.00 0.00", "F2 -1.40 1.34 -0.98", "O3 0.97 -1.71 -0.43", "F4 0.87 -0.52 1.59", "Hf5 -1.81 0.25 -2.78", "O6 0.31 -0.11 -2.00", "Hf7 0.79 -2.25 -2.61", "O8 0.93 1.44 -0.13", "F -1.32 0.36 1.25", "F -1.56 -1.05 -0.77", "H 1.28 -2.17 0.36", "H -2.86 -2.27 -0.86", "O -3.70 -0.33 -2.39", "O 0.76 -2.58 -4.62", "O -0.50 -3.75 -2.01", "O 2.74 -1.61 -2.86", "O -1.26 -1.69 -3.40", "O -2.90 2.06 -2.92", "O 1.98 -3.99 -2.30", "O -2.13 0.21 -4.96", "O -0.46 1.80 -3.60", "Hf 1.31 1.86 -2.34", "O 3.02 0.79 -1.46", "H 3.44 1.13 -0.67", "O -3.41 -2.89 -1.37", "H -2.84 3.81 -0.66", "O 2.26 0.97 -3.91", "O 0.20 3.64 -2.01", "Hf -1.62 3.65 -3.05", "H 4.32 -1.62 -0.70", "Hf -4.87 1.44 -2.78", "Hf 3.90 -3.40 -2.79", "Hf 0.49 -5.63 -2.33", "O -2.74 4.45 -1.37", "Hf -2.29 -3.68 -3.06"]}, "run_times": ["the ground state of a slab in VASP, in PBEsol and then r²SCAN and then HSE06, with its answer to a field (132 atoms): 4,283 s on 16 vCPUs (AMD EPYC).", "a core hole of a slab in VASP, in PBEsol and then r²SCAN and then HSE06, 8 runs (132 atoms): 1,541 to 3,532 s each on 16 vCPUs (AMD EPYC, Intel Xeon)."]}